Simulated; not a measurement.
{"material": "amorphous La₂Si₂O₇", "defect": "C in place of O", "method": "These results are calculated by density functional theory, in the hybrid HSE06 unless a key names another functional. The film is modelled by 6 periodic cells, with no surface, which were chosen from 8 for a low energy, a wide gap and few dangling bonds. First the learned potential PET-MAD-S 1.6 quenched them from the melt at about 70 K/ps, with springs to keep hot anions from pairing. r²SCAN then aged each by keeping whichever of over 100 local disturbances lowered it, and r²SCAN+rVV10 relaxed it to zero stress. Plain r²SCAN then relaxed its atoms once more. Each site is a random O atom of a cell. The film only relaxes about the defect, and isn't melted or annealed with it, so an impurity that was there during growth may be bonded otherwise. Our plane-wave PAW DFT code relaxed each charge at fixed volume and spin, first in r²SCAN (500 eV) from distorted starts and from the neighbouring charges' structures, and then in HSE06 (450 eV) from the best of those, at Γ. Spin–orbit coupling and zero-point motion are left out. Charged cells have Kumagai and Oba's correction, and vertical levels that of Gake et al., both in our own code, with the film's dielectric constants from perturbation theory in r²SCAN, at Γ in one to three of its cells.", "known_error": "In our tests, mostly on vacancies, H and main-group guests in oxides and nitrides, a site's thermodynamic level in HSE06 moved by 0.05 eV in VASP at the same structures (root mean square), by 0.2 in a cell four times as large, and by 0.2 with 60% more starts, which moved a mean of six sites by 0.1. Most hardly moved, and a few by 1 eV or more. Those starts moved HSE06's vertical levels by 0.4 eV, and formation energies in both HSE06 and r²SCAN by 0.2, apart from two sites in Si₃N₄. Where we compared them, HSE06's gaps of such cells lay from about 1.5 eV under measured ones (SiO₂ and AlN) to about 1 over (Nb₂O₅), so whether a level near an edge is in a real film's gap isn't settled.", "check_against_measurements": "In HSE06, eleven vertical levels in amorphous oxides were 0.9 eV from measured absorption, photoemission and detrapping energies (root mean square), which misses our bar of 0.6, though an absorption also has the attraction that these leave out. The error in a change was 1.2 eV, against 2.1 for predicting none. HSE06's thermodynamic levels in two silicate glasses failed against redox potentials in melts: under 80% of pairs were in order, and changes were worse than predicting none. A melt compensates each charge and these cells don't, and the errors follow the defect's charge, by about 1 eV for each unit.", "definitions": "A level is the Fermi level at which two relaxed charges are equal in energy, whatever barrier lies between them. A vertical level keeps the atoms of its first charge, and has no attraction between electron and hole. Each method's edges are its own highest filled and lowest empty levels of the same cell with nothing added. They can be tail states, and they and the film's own traps can lie on the miscoordinated atoms that a fast quench leaves. U is the level at which a charge gains an electron less that at which it loses one. It is given only at sites where every carrier is on or beside the defect, so its mean needn't be the difference of the mean levels. A carrier counts as spread if under about half of it lies in a sphere of 15 atoms' volume. So small a cell can't hold a shallow, hydrogen-like state. A state with no unpaired electron is spin-restricted. Each method has its own state of each charge, which is the lowest that it found, except that one with a spread carrier has to be 0.7 eV lower to count, and one with a carrier trapped elsewhere 0.5 eV. Charges that weren't tried can be lower, as the film itself can trap further carriers. A bond is any contact within 0.45 Å of the covalent radii's sum that no third atom bridges at over 80°. Formation energies have the Fermi level at the method's own valence edge, and exchange atoms with graphite and O₂ molecules. They leave out what the glass itself gained, where undoing the defect shows a gain. An atom's spin or share is that in its Voronoi cell.", "charges_tried": ["+2", "+1", "0", "−1", "−2"], "site": "2 of 6", "place_angstrom": [7.2, 6.57, 11.58], "bonds_of_the_O_that_was_there_in_r2scan": "Si at 1.63, La at 2.53, La at 2.68, La at 2.92 Å", "the_host_cells_atoms_by_number_of_bonds_in_r2scan": {"La": {"6": 3, "7": 6, "8": 11}, "O": {"2": 3, "3": 46, "4": 21}, "Si": {"4": 20}}, "structure_before_relaxing_made_from_the_r2scan_host": {"lattice_angstrom": [[11.827, -0.189, -0.436], [-0.199, 11.083, 0.387], [-0.418, 0.364, 11.994]], "positions_angstrom": {"La1": [1.03, 6.84, 3.81], "La2": [10.43, 5.67, 6.01], "La3": [8.43, 5.66, 9.57], "La4": [3.99, 1.27, 1.88], "La5": [2.91, 9.39, 6.31], "La6": [5.82, 4.3, 0.14], "La7": [7.05, 10.59, 5.03], "La8": [8.84, 6.11, 2.24], "La9": [1.8, 6.75, 9.69], "La10": [2.69, 10.22, 9.88], "La11": [7.77, 9.98, 1.3], "La12": [11.55, 1.12, 1.29], "La13": [2.99, 3.25, 8.86], "La14": [9.23, 2.0, 6.92], "La15": [5.1, 6.84, 8.0], "La16": [2.03, 3.06, 4.61], "La17": [10.99, 10.38, 5.57], "La18": [5.8, 3.87, 4.61], "La19": [10.89, 8.59, 11.68], "La20": [8.29, 9.49, 8.28], "O21": [2.77, 7.09, 5.68], "O22": [8.95, 10.99, 6.29], "O23": [1.11, 5.15, 5.8], "O24": [4.07, 0.0, 7.26], "O25": [2.17, 2.31, 6.85], "O26": [2.13, 4.99, 2.81], "O27": [11.23, 2.18, 9.66], "O28": [1.05, 8.43, 1.99], "O29": [6.11, 4.75, 8.75], "O30": [0.45, 8.97, 9.79], "O31": [10.27, 4.05, 8.0], "O32": [6.45, 2.63, 1.75], "O33": [5.21, 0.39, 9.42], "O34": [1.73, 1.18, 9.04], "O35": [5.89, 10.26, 2.7], "O36": [4.79, 6.58, 1.01], "O37": [1.58, 9.41, 4.34], "O38": [9.56, 0.3, 8.83], "O39": [3.09, 4.09, 12.76], "O40": [-0.1, 6.92, 8.24], "O41": [9.83, 8.36, 1.66], "O42": [7.16, 8.4, 6.33], "O43": [2.78, 8.4, 11.36], "O44": [4.95, 7.71, 3.37], "O45": [5.21, 2.36, 7.78], "O46": [7.23, 3.42, 6.64], "O47": [10.95, 10.37, 3.06], "O48": [11.35, 2.41, 3.29], "O49": [6.78, 0.2, 7.2], "O50": [1.0, 4.36, 9.55], "O51": [6.89, 7.72, 9.32], "O52": [4.47, 0.16, -0.29], "O53": [9.88, 7.75, 9.54], "O54": [4.22, 6.35, 10.51], "O55": [8.41, 6.4, 4.69], "O56": [9.17, 1.73, 11.07], "O57": [7.08, 7.73, 1.85], "O58": [10.85, 7.92, 4.13], "O59": [8.65, 9.45, 3.68], "O60": [6.31, 5.38, 2.65], "O61": [6.08, 6.04, 5.99], "O62": [8.91, 3.49, 2.67], "O63": [4.16, 2.32, 3.9], "O64": [11.52, 1.29, 6.61], "O65": [6.67, 1.3, 11.32], "O66": [3.29, 8.36, 8.47], "O67": [7.57, 3.89, 11.29], "O68": [4.69, 9.82, 4.89], "O69": [1.9, 2.44, 2.27], "O70": [10.53, 5.81, 0.51], "O71": [3.0, 5.49, 7.84], "O72": [7.98, 9.22, 11.2], "O73": [10.54, 4.64, 10.42], "O74": [7.57, 2.56, 9.08], "O75": [4.69, 2.82, 10.55], "O76": [8.45, 6.34, 7.27], "O77": [5.42, 8.64, 11.3], "O78": [10.81, 5.09, 3.42], "O79": [3.41, 9.66, 2.52], "O80": [0.43, 6.75, 11.61], "O81": [10.78, 11.03, 11.55], "O82": [7.37, 1.86, 4.06], "O83": [1.22, 10.73, 7.26], "O84": [10.42, 8.93, 7.3], "O85": [9.87, 3.5, 5.2], "O86": [1.48, 11.13, 2.13], "O87": [0.69, 4.02, 0.8], "O88": [3.65, 4.54, 5.53], "O89": [8.69, 1.0, 1.83], "Si90": [10.1, 8.98, 3.14], "Si91": [1.76, 9.68, 2.75], "Si92": [4.15, 7.63, 11.54], "Si93": [7.51, 6.82, 5.98], "Si94": [6.5, 3.36, 8.05], "Si95": [2.63, 5.58, 6.24], "Si96": [6.91, 8.04, 10.94], "Si97": [-0.56, 5.61, 12.13], "Si98": [1.21, 1.16, 7.49], "Si99": [10.27, 0.93, 10.11], "Si100": [11.28, 3.74, 9.22], "Si101": [10.29, 3.56, 3.65], "Si102": [7.83, 2.18, 2.52], "Si103": [4.75, 9.32, 3.36], "Si104": [7.74, 2.42, 10.74], "Si105": [2.14, 3.92, 1.61], "Si106": [5.8, 6.87, 2.28], "Si107": [11.1, 8.06, 8.48], "Si108": [5.38, 0.68, 7.8], "Si109": [5.1, 1.28, 10.8], "C110": [7.2, 6.57, 11.58]}}, "gap_in_hse06_ev": 5.89, "gap_in_r2scan_ev": 4.62, "levels": [{"charges": "+2/+1", "above_valence_edge_in_hse06_ev": 1.7, "below_conduction_edge_in_hse06_ev": 4.19, "above_valence_edge_in_r2scan_ev": 0.93}, {"charges": "+1/0", "above_valence_edge_in_hse06_ev": 3.12, "below_conduction_edge_in_hse06_ev": 2.77, "above_valence_edge_in_r2scan_ev": 2.31}, {"charges": "0/−1", "above_valence_edge_in_hse06_ev": 3.64, "below_conduction_edge_in_hse06_ev": 2.25, "above_valence_edge_in_r2scan_ev": 2.69}, {"charges": "−1/−2", "above_valence_edge_in_hse06_ev": 3.95, "below_conduction_edge_in_hse06_ev": 1.94, "above_valence_edge_in_r2scan_ev": 3.15}], "vertical_levels": [{"from_charge": "+2", "to_charge": "+1", "above_valence_edge_in_hse06_ev": 3.21, "below_conduction_edge_in_hse06_ev": 2.69}, {"from_charge": "+1", "to_charge": "+2", "above_valence_edge_in_hse06_ev": 0.25, "below_conduction_edge_in_hse06_ev": 5.64}, {"from_charge": "+1", "to_charge": "0", "above_valence_edge_in_hse06_ev": 4.37, "below_conduction_edge_in_hse06_ev": 1.52}, {"from_charge": "0", "to_charge": "+1", "above_valence_edge_in_hse06_ev": 1.47, "below_conduction_edge_in_hse06_ev": 4.43}, {"from_charge": "−1", "to_charge": "0", "above_valence_edge_in_hse06_ev": 2.06, "below_conduction_edge_in_hse06_ev": 3.83}, {"from_charge": "−1", "to_charge": "−2", "above_valence_edge_in_hse06_ev": 5.1, "below_conduction_edge_in_hse06_ev": 0.79}, {"from_charge": "−2", "to_charge": "−1", "above_valence_edge_in_hse06_ev": 2.83, "below_conduction_edge_in_hse06_ev": 3.07}], "u_by_charge_in_hse06_ev": {"+1": 1.42, "0": 0.52, "−1": 0.31}, "states_in_hse06": [{"charge": "+2", "unpaired_electrons": 2, "carriers": "on or beside the defect", "lowest_of_the_charges_tried_at_fermi_levels": "below 1.70 eV", "formation_energy_in_r2scan_ev": 4.97, "correction_included_in_hse06_ev": 0.53, "bonds_of_the_added_C": "O at 1.33, Si at 1.88, La at 3.26 Å", "new_bonds_between_anions": ["O57–C110 at 1.33 Å"], "atoms_with_most_spin": [{"atom": "C110", "spin": 1.39}, {"atom": "O57", "spin": 0.26, "from_the_added_atom_angstrom": 1.3, "bonds": "C at 1.33, Si at 1.74, La at 2.67, La at 2.89 Å"}], "other_minima": [{"uncorrected_energy_over_this_in_hse06_ev": 0.11, "unpaired_electrons": 0}], "unpaired_electrons_tried_in_either_method": [0, 2], "starts": {"HSE06": 2, "r²SCAN": 14}, "largest_force_ev_per_angstrom": 0.043, "relaxed_positions_of_atoms_that_moved_over_0.15_angstrom": {"La2": [10.47, 5.54, 6.1], "La6": [5.7, 4.2, 0.15], "La8": [9.13, 6.11, 2.51], "La11": [7.86, 10.28, 1.18], "La19": [11.08, 8.63, 11.65], "O37": [1.63, 9.25, 4.31], "O41": [9.74, 8.6, 1.38], "O43": [2.59, 8.32, 11.35], "O44": [5.28, 7.79, 3.35], "O51": [6.85, 7.61, 9.43], "O57": [7.1, 7.5, 1.47], "O58": [10.72, 7.73, 3.67], "O59": [8.61, 9.43, 3.52], "O65": [6.6, 1.5, 11.34], "O67": [7.53, 4.06, 11.21], "O72": [7.54, 9.71, 10.88], "O77": [5.09, 8.74, 11.14], "O78": [10.92, 4.97, 3.54], "O79": [3.48, 9.52, 2.45], "O83": [1.22, 10.74, 7.06], "Si90": [10.07, 9.02, 2.92], "Si92": [3.98, 7.59, 11.53], "Si96": [6.65, 8.41, 10.8], "C110": [7.01, 7.33, 12.29]}}, {"charge": "+1", "unpaired_electrons": 1, "carriers": "on or beside the defect", "lowest_of_the_charges_tried_at_fermi_levels": "above 1.70 eV and below 3.12 eV", "formation_energy_in_r2scan_ev": 5.89, "correction_included_in_hse06_ev": 0.13, "bonds_of_the_added_C": "O at 1.48, Si at 1.86, La at 2.75, La at 2.93 Å", "new_bonds_between_anions": ["O57–C110 at 1.48 Å"], "atoms_with_most_spin": [{"atom": "C110", "spin": 0.75}], "unpaired_electrons_tried_in_either_method": [1, 3], "starts": {"HSE06": 1, "r²SCAN": 17}, "largest_force_ev_per_angstrom": 0.031, "relaxed_positions_of_atoms_that_moved_over_0.15_angstrom": {"La8": [9.02, 6.12, 2.41], "La11": [7.83, 10.21, 1.18], "La19": [11.07, 8.62, 11.66], "O41": [9.78, 8.58, 1.41], "O43": [2.61, 8.33, 11.33], "O44": [5.29, 7.81, 3.33], "O51": [6.87, 7.61, 9.42], "O57": [7.08, 7.57, 1.42], "O58": [10.72, 7.78, 3.76], "O59": [8.58, 9.42, 3.52], "O65": [6.6, 1.46, 11.33], "O67": [7.56, 4.0, 11.19], "O70": [10.66, 5.84, 0.66], "O72": [7.58, 9.65, 10.92], "O77": [5.12, 8.73, 11.12], "O83": [1.24, 10.73, 7.09], "Si90": [10.06, 9.02, 2.96], "Si92": [4.0, 7.59, 11.52], "Si96": [6.7, 8.31, 10.88], "C110": [7.0, 7.09, 12.25]}}, {"charge": "0", "unpaired_electrons": 0, "carriers": "on or beside the defect", "lowest_of_the_charges_tried_at_fermi_levels": "above 3.12 eV and below 3.64 eV", "formation_energy_in_r2scan_ev": 8.2, "bonds_of_the_added_C": "O at 1.59, Si at 1.82, La at 2.65, La at 2.65, La at 2.85 Å", "new_bonds_between_anions": ["O57–C110 at 1.59 Å"], "other_minima": [{"uncorrected_energy_over_this_in_hse06_ev": 0.42, "unpaired_electrons": 2}], "unpaired_electrons_tried_in_either_method": [0, 2], "starts": {"HSE06": 2, "r²SCAN": 16}, "largest_force_ev_per_angstrom": 0.028, "relaxed_positions_of_atoms_that_moved_over_0.15_angstrom": {"La1": [0.91, 6.61, 3.83], "La2": [10.35, 5.53, 6.23], "La3": [8.51, 6.02, 10.21], "La4": [4.31, 1.42, 1.88], "La7": [7.27, 10.45, 4.95], "La9": [1.66, 6.68, 9.69], "La10": [2.84, 10.14, 9.77], "La11": [7.96, 10.16, 1.17], "La13": [3.13, 3.28, 8.74], "La17": [11.17, 10.23, 5.63], "La19": [11.6, 8.85, 11.87], "O21": [2.63, 7.09, 5.59], "O22": [9.08, 10.97, 6.13], "O24": [4.3, -0.24, 7.24], "O25": [2.28, 2.18, 6.8], "O26": [2.0, 4.75, 2.85], "O27": [11.36, 2.08, 9.88], "O28": [1.5, 8.25, 2.37], "O29": [5.67, 4.6, 8.63], "O31": [10.51, 3.72, 7.91], "O34": [1.91, 1.14, 9.04], "O35": [6.03, 10.4, 2.59], "O36": [4.59, 6.62, 1.02], "O37": [1.59, 10.06, 4.41], "O38": [9.53, 0.46, 8.81], "O40": [-0.32, 6.92, 8.47], "O41": [10.29, 8.13, 1.65], "O42": [7.35, 8.44, 6.39], "O43": [2.49, 8.34, 11.4], "O44": [5.13, 7.92, 3.18], "O45": [5.25, 2.26, 7.6], "O47": [10.74, 10.4, 3.11], "O49": [6.94, 0.22, 7.21], "O50": [1.12, 4.25, 9.58], "O53": [9.86, 8.0, 9.83], "O54": [3.99, 6.29, 10.56], "O55": [8.47, 6.31, 4.9], "O56": [9.12, 1.98, 11.01], "O57": [7.04, 7.59, 1.36], "O58": [10.96, 8.02, 4.25], "O59": [8.56, 9.06, 3.34], "O61": [6.09, 6.16, 6.1], "O63": [4.24, 2.45, 3.9], "O64": [11.64, 1.13, 6.62], "O65": [6.66, 1.45, 11.31], "O67": [7.43, 4.06, 11.19], "O68": [4.88, 9.86, 4.85], "O69": [1.96, 2.18, 2.24], "O70": [10.27, 5.36, 0.4], "O72": [7.39, 9.71, 10.98], "O73": [10.64, 4.62, 10.28], "O76": [8.45, 6.31, 7.51], "O77": [4.96, 8.74, 11.06], "O79": [3.48, 10.0, 2.63], "O80": [0.36, 6.67, 11.85], "O81": [10.35, 11.0, 11.67], "O83": [1.4, 10.6, 7.38], "O84": [10.41, 9.02, 7.49], "O86": [1.13, 10.66, 1.72], "O87": [0.66, 3.83, 0.79], "Si91": [1.84, 9.76, 2.85], "Si92": [3.89, 7.6, 11.53], "Si93": [7.58, 6.82, 6.17], "Si96": [6.56, 8.33, 10.9], "Si97": [-0.61, 5.44, 12.14], "Si98": [1.33, 1.06, 7.51], "Si100": [11.41, 3.58, 9.23], "Si103": [4.88, 9.51, 3.29], "Si104": [7.67, 2.58, 10.66], "Si105": [2.09, 3.7, 1.63], "Si106": [5.74, 6.88, 2.13], "Si107": [11.02, 8.15, 8.68], "C110": [6.96, 7.03, 12.1]}}, {"charge": "−1", "unpaired_electrons": 1, "carriers": "on or beside the defect", "lowest_of_the_charges_tried_at_fermi_levels": "above 3.64 eV and below 3.95 eV", "formation_energy_in_r2scan_ev": 10.89, "correction_included_in_hse06_ev": 0.12, "bonds_of_the_added_C": "Si at 1.81, La at 2.49, La at 2.66, La at 2.69 Å", "atoms_with_most_spin": [{"atom": "C110", "spin": 0.72}, {"atom": "La3", "spin": 0.11, "from_the_added_atom_angstrom": 2.5, "bonds": "O at 2.46, C at 2.49, O at 2.52, O at 2.54, O at 2.56, O at 2.59, O at 2.65, O at 3.09 Å"}], "unpaired_electrons_tried_in_either_method": [1], "starts": {"HSE06": 1, "r²SCAN": 16}, "largest_force_ev_per_angstrom": 0.047, "relaxed_positions_of_atoms_that_moved_over_0.15_angstrom": {"La3": [8.37, 5.72, 9.72], "O27": [11.26, 2.21, 9.86], "O70": [10.77, 5.84, 0.71], "O72": [7.78, 9.47, 11.06], "C110": [7.26, 6.58, 11.77]}}, {"charge": "−2", "unpaired_electrons": 0, "lowest_of_the_charges_tried_at_fermi_levels": "above 3.95 eV", "formation_energy_in_r2scan_ev": 14.04, "correction_included_in_hse06_ev": 0.49, "bonds_of_the_added_C": "Si at 1.76, La at 2.39, La at 2.50, La at 2.55 Å", "unpaired_electrons_tried_in_either_method": [0], "starts": {"HSE06": 1, "r²SCAN": 8}, "largest_force_ev_per_angstrom": 0.011, "relaxed_positions_of_atoms_that_moved_over_0.15_angstrom": {"La1": [0.88, 6.73, 3.77], "La3": [8.38, 5.69, 9.8], "La8": [8.74, 6.14, 2.05], "O21": [2.58, 7.12, 5.6], "O27": [11.28, 2.19, 9.88], "O28": [1.08, 8.48, 2.21], "O31": [10.39, 3.88, 8.0], "O37": [1.47, 9.86, 4.49], "O38": [9.69, 0.35, 8.76], "O44": [4.78, 7.76, 3.29], "O56": [9.12, 1.58, 11.05], "O57": [6.99, 7.85, 1.99], "O68": [4.8, 9.74, 4.98], "O70": [10.77, 5.82, 0.66], "O72": [7.83, 9.4, 11.14], "O79": [3.35, 9.88, 2.74], "O83": [1.27, 10.66, 7.39], "O86": [1.37, 11.13, 2.01], "Si91": [1.69, 9.84, 2.88], "C110": [7.24, 6.49, 11.74]}}]}